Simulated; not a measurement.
{"formula": "CuMg2Cl6", "space_group": "C2/m", "property": "band gap", "method": {"name": "HSE06, without phonons or spin–orbit coupling", "program": "dft", "known_error": "In our tests on 44 magnetic insulators of 3d metals, HSE06 missed the measured gap, mostly an edge of absorption, by 0.7 eV on average, and was usually too wide."}, "notes": ["Whether the gap is direct is judged in the zone of the magnetic cell, which is twice as large as the crystal's primitive cell and folds its bands.", "The remaining notes are on the crystal's structure and ground state.", "r²SCAN+rVV10 can choose the wrong magnetic order, or give one to a crystal that really has none."], "caution": "The crystal's structure or ground state is in some doubt; see the notes after the results.", "structure": {"cell": {"a": 13.146, "b": 3.639, "c": 8.422, "beta": 106.05}, "sites": [["Cu", "2a", 0, 0, 0], ["Mg", "4i", 0.3283, 0, 0.6775], ["Cl", "4i", 0.0327, 0, 0.2824], ["Cl", "4i", 0.3069, 0, 0.3738], ["Cl", "4i", 0.365, 0, 0.9744]], "relaxed_in": "r²SCAN+rVV10", "starting_structure": "a calculated one from the Alexandria database"}, "values": {"band_gap_eV": 2.17, "gap_type": "indirect", "least_direct_gap_eV": 2.33, "sizes_of_the_largest_moments_within_atomic_spheres_μB": {"Cu": 0.7}}, "ground_state": {"method": "r²SCAN+rVV10", "program": "dft", "energy_above_hull_meV_per_atom": 29, "band_gap_eV": 0.28, "magnetic_order": "antiferromagnetic", "kind_of_order_is_decided_in_this_method": false}, "notes_on_the_results": {"notes": ["The remaining notes are on the crystal's structure and ground state.", "The magnetic order is undecided, since the lowest states are too close to rank with confidence."]}, "run_times": {"this_property": ["HSE06 single point with band energies, 2 runs (18 atoms, 24 k-points, spin-polarised): 62 s (bands at 6 k-points) and 86 s (bands at 5 k-points) on 16 vCPUs (Intel Xeon)."]}}